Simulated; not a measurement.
{"formula": "MgCuSn", "space_group": "F-43m", "property": "surface energy and work function", "of": {"face": "(1 1 1)", "terminations": ["Sn, with Cu at 0.89 Å beneath it as cut", "Mg, with Cu at 0.89 Å beneath it as cut"]}, "method": {"name": "r²SCAN on a slab", "program": "dft", "known_error": "In our r²SCAN tests, work functions were 0.2 eV too low on average and up to 0.7 (37 faces of 16 crystals), and five elements' mean surface energies within 21% of measurement; compounds' are untested."}, "notes": ["The surface stress is rough: in our test on one face of a metal, it went from 0.8 to 1.9 N/m with the mesh and the thickness.", "The cut breaks 18.2 Mg–Sn (3.09 Å), 6.1 Cu–Sn (2.68 Å) and 6.1 Mg–Cu (2.68 Å) bonds per nm², for the two new faces together.", "The slab's two sides differ, so its energy and stress are their means, and any pair of numbers is in the order of the terminations.", "The slab is bare and stoichiometric. A learned potential (PET-OMat) chose its cut and starting positions, from which r²SCAN relaxed it, with its middle held. A reconstruction may have been missed, and no other thickness was tried.", "The values leave out spin–orbit coupling."], "caution": "The crystal's structure or ground state is in some doubt; see the notes after the results.", "structure": {"cell": {"a": 6.178}, "sites": [["Mg", "4a", 0, 0, 0], ["Cu", "4c", 0.25, 0.25, 0.25], ["Sn", "4b", 0.5, 0.5, 0.5]], "relaxed_in": "r²SCAN", "starting_structure": "a calculated one from the Materials Project", "slab": {"atoms": 12, "thickness_A": 14.3, "surface_cell": {"a": 4.37, "b": 4.37, "gamma": 120.0}}}, "values": {"mean_surface_energy_J_per_m2": 0.98, "work_function_eV": [4.43, 2.86], "mean_tensile_surface_stress_averaged_over_directions_N_per_m": -0.9, "outer_atoms_move_out_from_slab_middle_A": [{"Sn": -0.2}, {"Mg": -0.25}]}, "ground_state": {"method": "r²SCAN", "program": "dft", "energy_above_hull_meV_per_atom": 0, "magnetic_order": "none"}, "notes_on_the_results": {"notes": ["The remaining notes are on the crystal's structure and ground state.", "Learned potentials relaxed some other structures of this formula and put them higher, and DFT didn't calculate them, so one may still be lower."]}, "run_times": {"this_property": ["The learned potential PET-OMat, first guess at the structure, which DFT may not use (3 atoms): 10 s on 4 vCPUs (AMD EPYC).", "The learned potential PET-OMat, screening and relaxations of candidate slabs, 3 runs (at most 112 atoms): from 24 s (1 face) to 84 s (7 faces) on 16 vCPUs, summing to 2.2 min.", "r²SCAN relaxation in a fixed cell, 4 runs (cell with vacuum, 4 steps): from 11 s (12 atoms, 81 k-points) to 97 s (21 atoms, 54 k-points) on 16 vCPUs (AMD EPYC), summing to 3.0 min.", "r²SCAN single point, 5 runs: from 31 s (12 atoms, 169 k-points, cell with vacuum) to 72 s (3 atoms, 3,510 k-points) on 4 vCPUs (AMD EPYC), summing to 3.8 min.", "r²SCAN single point, 3 runs (cell with vacuum): from 18 s (15 atoms, 169 k-points) to 44 s (30 atoms, 81 k-points) on 16 vCPUs (AMD EPYC), summing to 1.7 min.", "Together these used 2.1 vCPU-hours.", "These runs were for 4 cuts of its faces together."]}}